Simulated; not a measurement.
{"formula": "C14H6CrO6S", "space_group": "P-1", "property": "refractive index and optical absorption", "method": {"name": "r²SCAN+rVV10 by independent particles, moved to HSE06's gap, without excitons, local fields, phonons or spin–orbit coupling", "program": "dft", "known_error": "In our tests on three crystals of molecules or rare-gas atoms the refractive index was 6 to 9% too high, partly because their relaxed cells are denser than the measured ones."}, "notes": ["The onsets rest on HSE06's gap, which is too narrow in such crystals, and leave out excitons, which lower a real edge and so take back much of that error, or reverse it. In our two tests, that gap lay 0.3 and 0.4 eV above the measured edge of absorption.", "Coordinates of k are in the reciprocal axes of the conventional cell."], "caution": "The crystal's structure or ground state is in some doubt; see the notes after the results.", "structure": {"cell": {"a": 6.668, "b": 9.332, "c": 11.113, "alpha": 94.12, "beta": 99.63, "gamma": 99.45}, "sites": [["Cr", "2i", 0.1726, 0.1984, 0.3782], ["H", "2i", 0.138, 0.1761, 0.9068], ["H", "2i", 0.1839, 0.402, 0.8021], ["H", "2i", 0.2695, 0.679, 0.8221], ["H", "2i", 0.3584, 0.9122, 0.9567], ["H", "2i", 0.3646, 0.6755, 0.2755], ["H", "2i", 0.4127, 0.9102, 0.1826], ["C", "2i", 0.1105, 0.8847, 0.6602], ["C", "2i", 0.0928, 0.3824, 0.3672], ["C", "2i", 0.1815, 0.2831, 0.9579], ["C", "2i", 0.173, 0.2172, 0.5437], ["C", "2i", 0.2068, 0.4074, 0.9011], ["C", "2i", 0.207, 0.2905, 0.0875], ["C", "2i", 0.2578, 0.0163, 0.3971], ["C", "2i", 0.2614, 0.5461, 0.9718], ["C", "2i", 0.2895, 0.5491, 0.1], ["C", "2i", 0.2893, 0.6797, 0.921], ["C", "2i", 0.3443, 0.678, 0.1771], ["C", "2i", 0.3412, 0.8094, 0.9967], ["C", "2i", 0.3696, 0.8083, 0.1241], ["C", "2i", 0.4472, 0.3011, 0.3985], ["O", "2i", 0.0459, 0.4953, 0.3653], ["O", "2i", 0.1751, 0.2265, 0.6482], ["O", "2i", 0.263, 0.4216, 0.1539], ["O", "2i", 0.285, 0.928, 0.6883], ["O", "2i", 0.3092, 0.9064, 0.4117], ["O", "2i", 0.3908, 0.6293, 0.5905], ["S", "2i", 0.1668, 0.1422, 0.162]], "relaxed_in": "r²SCAN+rVV10", "starting_structure": "a measured one from the Crystallography Open Database"}, "values": {"refractive_index_at_long_wavelengths": 2.06, "electronic_permittivity": 4.23, "refractive_index_at_589_nm": 2.43, "refractive_index_at_589_nm_by_polarisation": {"at 6° from a": 1.91, "at 43° from c": 2.11, "at 39° from b": 3.1}, "birefringence_at_long_wavelengths": 0.516, "birefringence_at_589_nm": 1.186, "abbe_number": null, "onset_of_direct_absorption_at_1_per_μm_eV": 2.26, "onset_above_band_gap_eV": 0.01, "onset_of_direct_absorption_at_10_per_μm_eV": 2.28, "direct_absorption_at_589_nm_per_μm": 0, "efficiency_of_an_ideal_solar_cell_0.5_μm_thick_by_direct_absorption_percent": 13.6}, "ground_state": {"method": "r²SCAN+rVV10", "program": "dft", "energy_above_hull_meV_per_atom": 350, "magnetic_order": "none"}, "notes_on_the_results": {"notes": ["Every transition is moved up by 0.66 eV, which makes the least direct gap 2.26 eV, as in HSE06. That is also its band gap, to within 0.02 eV.", "The transition across r²SCAN+rVV10's least direct gap, at the zone-boundary point k = (0, 0.5, 0), is weak: its Kane energy 2|p|²/m is 0.36 eV, as a mean over polarisations. The first transition at that point whose mean Kane energy is 1 eV or more lies 1.59 eV higher. But absorption is strong just above that gap, so the transition across the least direct gap doesn't describe the edge.", "Some polarisation reaches 1 per μm at 2.26 eV, and each has done so by 3.48 eV. But they don't all reach it at once until 3.64 eV.", "Up to 9 eV, the mean ε₂, smoothed by 0.1 eV, has 5 peaks, of which the lowest in energy and the most prominent are 3.3 at 2.4 eV, 4.5 at 3.9 eV, 7.4 at 5.1 eV and 6.0 at 5.7 eV.", "The mean index doesn't rise from 656 nm to 486, where it is 2.27 and 2.09, so it has no Abbe number.", "Sunlight (AM1.5G) offers 9.8 mA/cm² above the band gap of 2.25 eV, of which a film 500 nm thick on a mirror, with no reflection at its front, absorbs 7.6. With only the radiative loss of a perfect absorber with that gap, a film's efficiency would be 13.6%.", "The remaining notes are on the crystal's structure and ground state.", "The crystal's relaxation moved far from the starting structure.", "Its volume ends 7% smaller than in the measured structure from which it began. The calculation leaves out thermal and zero-point expansion.", "In our tests on crystals of molecules, so narrow a gap in r²SCAN+rVV10 was typically 25 to 40% narrower than HSE06's."]}, "run_times": {"this_property": ["HSE06 single point with band energies (56 atoms, 16 k-points, bands at 5 k-points): 52 s on 32 vCPUs (Intel Xeon).", "r²SCAN+rVV10 single point with independent-particle optics (56 atoms, 24 k-points, 12-point k-mesh for the optics, 279 bands, k·p interpolation between the k-points): 65 s on 16 vCPUs (Intel Xeon).", "r²SCAN+rVV10 single point with independent-particle optics (56 atoms, 24 k-points, 1 k-point for the optics, 86 empty bands): 64 s on 16 vCPUs (Intel Xeon).", "Together these used 62 vCPU-minutes."]}}